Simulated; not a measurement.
{"formula": "Ba3ZnRu2O9", "space_group": "P-3m1", "property": "band gap", "method": {"name": "HSE06, without phonons or spin–orbit coupling", "program": "dft", "known_error": "In our one test on a magnet of a 4d or 5d metal HSE06's gap was about 2 eV wider than the measured one, and in 44 magnetic insulators of 3d metals it missed by 0.7 eV on average."}, "notes": ["Excitations within a partly filled d shell can absorb light far below this gap.", "The remaining notes are on the crystal's structure and ground state.", "r²SCAN can choose the wrong magnetic order, or give one to a crystal that really has none."], "caution": "The crystal's structure or ground state is in some doubt; see the notes after the results.", "values": {"band_gap_eV": 2.55, "gap_type": "indirect", "valence_top_at": "L", "conduction_bottom_at": "M", "least_direct_gap_eV": 2.61, "least_direct_gap_at": "L"}, "structure": {"cell": {"a": 5.697, "c": 6.983}, "sites": [["Ba", "1a", 0, 0, 0], ["Ba", "2d", "1/3", "2/3", 0.3358], ["Zn", "1b", 0, 0, 0.5], ["Ru", "2d", "1/3", "2/3", 0.8307], ["O", "3e", 0.5, 0, 0], ["O", "6i", 0.1733, 0.8267, 0.6762]], "relaxed_in": "r²SCAN", "starting_structure": "a calculated one from the Alexandria database"}, "ground_state": {"method": "r²SCAN", "program": "dft", "energy_above_hull_meV_per_atom": 10, "band_gap_eV": 1.25, "magnetic_order": "antiferromagnetic"}, "notes_on_the_results": {"notes": ["The remaining notes are on the crystal's structure and ground state.", "The crystal lies 10 meV per atom above another structure of this formula, one from the Materials Project in space group P6_3/mmc.", "The ground state leaves out spin–orbit coupling, which is strong on Ru, and can change or remove the moments, and with them the order and any gap."]}, "run_times": {"this_property": ["HSE06 single point with band energies (15 atoms, 36 k-points, bands at 3 k-points, spin-polarised): 55 s on 16 vCPUs (Intel Xeon)."]}}